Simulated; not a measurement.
{"formula": "Tl2InGaI4", "space_group": "P2/m", "property": "band gap", "method": {"name": "HSE06, without phonons or spin–orbit coupling, but for the values that name the coupling", "program": "dft", "known_error": "In our tests on ten halides of Tl or Pb, HSE06 without spin–orbit coupling missed the measured gap by 0.3 eV on average, either way."}, "notes": ["The change that spin–orbit coupling makes to the gap is from HSE06 made self-consistent with it.", "In our tests on five halides of Tl or Pb, HSE06's gap with the coupling was 0.4 to 1.0 eV narrower than the measured one.", "Coordinates of k are in the reciprocal axes of the conventional cell."], "structure": {"cell": {"a": 8.372, "b": 4.814, "c": 8.371, "beta": 109.32}, "sites": [["Tl", "1a", 0, 0, 0], ["Tl", "1e", 0.5, 0.5, 0], ["In", "1f", 0, 0.5, 0.5], ["Ga", "1g", 0.5, 0, 0.5], ["I", "2m", 0.2547, 0, 0.7408], ["I", "2n", 0.2621, 0.5, 0.2643]], "relaxed_in": "r²SCAN+rVV10", "starting_structure": "a calculated one from the Alexandria database"}, "values": {"band_gap_eV": 1.78, "gap_type": "indirect", "valence_top_at": "Γ", "conduction_bottom_at": "zone-boundary point k = (0.5, 0.5, −0.5)", "least_direct_gap_eV": 1.81, "least_direct_gap_at": "zone-boundary point k = (0.5, 0.5, −0.5)", "band_gap_with_spin_orbit_eV": 1.59, "gap_type_with_spin_orbit": "indirect, but nearly direct", "least_direct_gap_with_spin_orbit_eV": 1.61}, "ground_state": {"method": "r²SCAN+rVV10", "program": "dft", "energy_above_hull_meV_per_atom": 76, "band_gap_eV": 1.45, "band_gap_with_spin_orbit_eV": 1.26, "magnetic_order": "none"}, "run_times": {"this_property": ["HSE06 single point with band energies, 2 runs (8 atoms): 15 s (12 k-points, bands at 1 k-point) and 34 s (54 k-points, bands at 3 k-points) on 16 vCPUs (Intel Xeon).", "HSE06+SOC single point with band energies (8 atoms, 12 k-points, bands at 1 k-point): 74 s on 16 vCPUs (Intel Xeon).", "Together these used 33 vCPU-minutes."]}}